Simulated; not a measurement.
{"formula": "La4MnOS6", "space_group": "P6_3mc", "property": "piezoelectric response", "method": {"name": "r²SCAN, from the Berry phases and stresses of strained cells, the Born charges and the vibrations at Γ, at 0 K, with those charges from Berry phases, and with the electronic permittivity in HSE06, in its magnetic order", "program": "dft", "known_error": "In our tests of r²SCAN on three crystals like wurtzite, d₃₃ was 2 to 20% from the measured one, and a soft crystal's coefficients, or those whose electrons' and atoms' parts largely cancel, can be much further off; none of those tests was on a magnet."}, "notes": ["The coefficients are the independent ones of one domain, in Voigt's notation, with x along a and y in the plane of a and b. e is for a held strain, and d for a free crystal.", "The remaining notes are on the crystal's structure and ground state.", "r²SCAN can choose the wrong magnetic order, or give one to a crystal that really has none."], "caution": "Some of these results are doubtful; see the notes after them.", "structure": {"cell": {"a": 9.517, "c": 6.855}, "sites": [["La", "2b", "1/3", "2/3", 0], ["La", "6c", 0.1975, 0.8025, 0.4672], ["Mn", "2a", 0, 0, 0.2804], ["O", "2b", "1/3", "2/3", 0.3459], ["S", "6c", 0.1231, 0.8769, 0.0679], ["S", "6c", 0.4693, 0.5307, 0.7453]], "relaxed_in": "r²SCAN", "starting_structure": "a measured one from the Crystallography Open Database"}, "values": {"largest_longitudinal_e_C_per_m2": 0.79, "largest_longitudinal_d_pC_per_N": 11.5, "largest_shear_d_pC_per_N": 26.7, "size_of_hydrostatic_d_pC_per_N": 4.1, "largest_longitudinal_g_mV_m_per_N": 55.9, "largest_thickness_coupling_k2_percent": 2.8, "largest_shear_thickness_coupling_k2_percent": 8.1, "largest_clamped_film_e31f_C_per_m2": 0.61, "largest_harvesting_figure_GPa": 1.9, "e_C_per_m2": {"e15": -0.64, "e31": -0.03, "e33": -0.78}, "d_pC_per_N": {"d15": -26.7, "d31": 1.7, "d33": -7.6}, "elastic_constants_GPa": {"C11": 122, "C12": 57.3, "C13": 45.2, "C33": 123, "C44": 23.8}}, "ground_state": {"method": "r²SCAN", "program": "dft", "energy_above_hull_meV_per_atom": 15, "magnetic_order": "antiferromagnetic"}, "notes_on_the_results": {"notes": ["Perturbation theory here doesn't take r²SCAN with spin, so the electronic permittivity, on which k² and g rest in part, is HSE06's. The field's k-mesh was a little too coarse. So HSE06's response is corrected by half of the change that PBEsol+U shows from that mesh to a converged one, since HSE06's electronic permittivity changed by about that share in our tests. Uncorrected, the mean electronic permittivity is 6.22. In our tests HSE06's electronic permittivity was 5% below the measured one in MnO, and 7 to 25% below PBEsol+U's in four oxides.", "The longitudinal e is largest in size along any direction 24° from c, at −0.79 C/m². Of that, −0.01 comes from the electrons with the atoms held, and −0.78 from the atoms' shifts, to which the vibration at 162 cm⁻¹ (76% S and 18% La, by kinetic energy) gives −0.91.", "A plate's most nearly longitudinal thickness vibration has a coupling k² of up to 2.8%, with the plate's normal along any direction 34° from c. Along it, the static permittivity with the cell held is 22.1, and the stiffness against stretching is 110 GPa. A shear thickness vibration's k² is up to 8.1%, with the normal along any direction normal to c. Its motion is along (x, y, z) = (0.00, 0.00, 1.00) if the normal lies along x, with an e of 0.64 C/m² in size and a stiffness at zero field of 23.8 GPa. The static permittivity along that normal is 21.7.", "In a film that its substrate holds in the plane, the transverse coefficient e₃₁,f, which is the charge on its faces for a stretch in the plane, is up to 0.61 C/m² in size, with the film's normal along any direction 57° from c. With that normal, e₃₁,f is +0.61 C/m² for a stretch along (x, y, z) = (−0.54, 0.00, 0.84) if the normal lies between x and z, against +0.25 for one across that. Of the +0.61, 0.00 comes from the electrons with the atoms held, and +0.61 from the atoms' shifts, to which the vibration at 68 cm⁻¹ (82% La and 17% S, by kinetic energy) gives +0.47. The harvesting figure e₃₁,f²/ε is up to 1.9 GPa, with the normal along any direction 57° from c, where the film's relative permittivity is 22.9.", "In size, the largest longitudinal d is 11.5 pC/N, along any direction 46° from c. The largest voltage coefficient g of a plate with electrodes on its faces, which is d over the free crystal's permittivity, both along its normal, is 55.9 mV m/N, along any direction 46° from c. The largest shear coefficient of any cut is 26.7 pC/N in size, with the field along any direction normal to c, and the shear in a plane that contains the field. The hydrostatic coefficient, which is the polarisation that an equal pressure on all sides gives, is 4.1 pC/N in size. For a field along the polar axis, in whichever sense gives the larger result, the least of the three principal strain coefficients is −1.7 pC/N.", "For comparison, the crystal was relaxed again and calculated wholly in PBEsol, with a U of 3.9 eV on Mn. Its volume there is 4.0% smaller. That gives a largest longitudinal e of 0.52 C/m² and d of 6.7 pC/N. That relaxation, and any run in PBEsol with phonons or Berry phases, count in this record's times, but not in its values.", "The remaining notes are on the crystal's structure and ground state.", "Without a U, the gap in r²SCAN of a compound with moments on an open d shell can be several times too narrow."]}, "run_times": {"this_property": ["r²SCAN finite-difference Γ-point phonons with their ground state (24 atoms, 36 k-points, spin-polarised): 14 min on 16 vCPUs (AMD EPYC).", "r²SCAN single point with Berry-phase polarisation, 21 runs (24 atoms, spin-polarised): from 98 s to 3.1 min (both of those: 45 k-points) on 16 vCPUs (AMD EPYC), summing to 48 min.", "r²SCAN single point with Berry-phase polarisation, 3 runs (24 atoms, 36 k-points, spin-polarised): 3.9 to 4.2 min each on 4 vCPUs (AMD EPYC), summing to 12 min.", "HSE06 single point (24 atoms, 12 k-points, spin-polarised): 84 s on 16 vCPUs (AMD EPYC).", "HSE06 DFPT permittivity and Born charges with their ground state (24 atoms, 12 k-points, spin-polarised): 20 min on 32 vCPUs (AMD EPYC).", "PBEsol+U single point (24 atoms, 36 k-points, spin-polarised): 37 s on 4 vCPUs (AMD EPYC).", "PBEsol+U single point, 2 runs (24 atoms, 96 k-points, spin-polarised): 24 to 27 s each on 16 vCPUs (AMD EPYC).", "PBEsol+U single point with band energies, 5 runs (24 atoms, 96 k-points, spin-polarised): from 37 s (bands at 15 k-points) to 74 s (bands at 51 k-points) on 16 vCPUs (AMD EPYC), summing to 4.7 min.", "PBEsol+U DFPT permittivity and Born charges with their ground state (24 atoms, 12 k-points, spin-polarised): 1.7 min on 16 vCPUs (AMD EPYC).", "PBEsol+U DFPT permittivity and Born charges with their ground state (24 atoms, 36 k-points, 6×6×6 k-mesh for the field's response in a reduced basis, spin-polarised): 4.6 min on 32 vCPUs (AMD EPYC).", "PBEsol+U relaxation (24 atoms, 36 k-points, spin-polarised, 7 steps): 31 s on 16 vCPUs (AMD EPYC).", "PBEsol+U DFPT Γ-point phonons, permittivity and Born charges with their ground state (24 atoms, 36 k-points, 6×6×6 k-mesh for the field's response in a reduced basis, spin-polarised): 24 min on 32 vCPUs (AMD EPYC).", "PBEsol+U single point with Berry-phase polarisation, 4 runs (24 atoms, 36 k-points, spin-polarised): 3.1 to 4.2 min each on 4 vCPUs (AMD EPYC), summing to 14 min.", "PBEsol+U single point with Berry-phase polarisation (24 atoms, 36 k-points, spin-polarised): 1.8 min on 16 vCPUs (AMD EPYC).", "Together these used 47 vCPU-hours."]}}